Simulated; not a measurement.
{"formula": "CaZnCl4", "space_group": "I4_1/a", "property": "relaxed structure and formation energy", "method": {"name": "r²SCAN", "program": "dft", "known_error": "On oxides and halides in our tests, it missed measured formation enthalpies by 0.07 eV per atom and volumes by 1% on average. Its competing phases and elements may have used any of our builds. Put on one zero, their energies agreed within 0.13 meV per atom in nine of ten, but about one magnetic run in fifty ended in another state."}, "notes": ["A learned potential took the relaxation's first steps, and DFT finished it. No distortion of lower symmetry was looked for, except any that an order of spins or orbitals brings, so the crystal may be unstable against one.", "The hull is built from a list of measured and predicted phases of these elements, in the same method. Most of those were relaxed by a learned potential and then loosely by DFT, which in a few left the potential's cell as it was.", "The formation energy is relative to fcc Ca, hcp Zn and Cl₂ molecules.", "The gap of a halide in r²SCAN is typically 25 to 35% too narrow, by our tests."], "structure": {"origin_choice": 2, "cell": {"a": 6.347, "c": 13.93}, "sites": [["Ca", "4a", 0, 0.25, 0.125], ["Zn", "4b", 0, 0.25, 0.625], ["Cl", "16f", 0.1661, 0.0157, 0.2938]], "relaxed_in": "r²SCAN", "before_relaxation": {"source": "a calculated one from the Alexandria database", "space_group": "I4_1/a", "origin_choice": 2, "cell": {"a": 6.393, "c": 14.198}, "sites": [["Ca", "4a", 0, 0.25, 0.125], ["Zn", "4b", 0, 0.25, 0.625], ["Cl", "16f", 0.1668, 0.017, 0.2945]]}}, "values": {"formation_energy_eV_per_atom": -2.046, "energy_above_hull_meV_per_atom": 14, "cohesive_energy_eV_per_atom": 3.5, "band_gap_eV": 5.16, "gap_is_direct": true, "least_direct_gap_eV": 5.16, "density_g_per_cm3": 2.93, "volume_Å3_per_atom": 23.38, "magnetic_order": "none", "dimensions_of_bonding": 3, "is_polar": false, "nearest_neighbours_Å": {"Zn–Cl": 2.29, "Ca–Cl": 2.83}, "neighbours": {"Ca": "8 Cl (4 at 2.83 and 4 at 2.98 Å) [CaCl₈ triangular dodecahedron]", "Zn": "4 Cl at 2.29 Å [ZnCl₄ tetrahedron, angles 104 to 121°]", "Cl": "1 Zn at 2.29 Å and 2 Ca at 2.83 and 2.98 Å"}, "lowest_mixture_of_other_formulas": [{"formula": "CaCl2", "space_group": "Pbcn", "share_of_atoms": 0.5, "formation_energy_eV_per_atom": -2.74, "structure_is_from": "the Materials Project"}, {"formula": "ZnCl2", "space_group": "I-42d", "share_of_atoms": 0.5, "formation_energy_eV_per_atom": -1.381, "structure_is_from": "the Materials Project"}], "energy_above_that_mixture_meV_per_atom": 14}, "notes_on_the_results": {"notes": ["Through its 8 Cl, Ca shares edges with 4 Ca, and corners with 8 Zn. Through its 4 Cl, Zn shares corners with 8 Ca.", "Learned potentials relaxed some other structures of this formula and put them higher, and DFT didn't calculate them, so one may still be lower. The nearest are in space groups Pnna and Pbcn, and are estimated to lie about 5 and 20 meV per atom higher.", "The relaxed crystal is itself among the listed phases, one built by analogy with a form of SrZnCl₄.", "No moments survive from a start with parallel spins.", "The band gap is direct, at Γ."]}, "run_times": {"relaxation_and_ground_state": ["The learned potential PET-MAD, first guess at the structure, which DFT may not use (12 atoms): 14 s on 4 vCPUs (Intel Xeon).", "r²SCAN single point, 2 runs (12 atoms): 13 s (32 k-points, spin-polarised) and 18 s (144 k-points) on 4 vCPUs (Intel Xeon).", "r²SCAN relaxation (12 atoms, 32 k-points, 4 steps): 12 s on 4 vCPUs (Intel Xeon).", "r²SCAN single point with band energies, 2 runs (12 atoms, 32 k-points): 10 s (bands at 3 k-points) and 19 s (bands at 49 k-points) on 4 vCPUs (Intel Xeon).", "Together these used 5.7 vCPU-minutes."]}}